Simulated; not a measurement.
{"formula": "Na2Sb4O7", "space_group": "C2/c", "property": "point defect", "of": {"defect": "F on O's site", "site": ["O", "8f", 0.1357, 0.1357, 0.4932]}, "method": {"name": "HSE06 supercell at one k-point, with the atoms held where r²SCAN left them after a search in PBEsol, and corrected for its size", "program": "VASP 6.6.1, with our DFT code for the band gap and the permittivities, and pydefect 0.10.1 for the correction"}, "notes": ["VASP then ran HSE06 on three of the defect's structures and on the perfect cell, with the atoms held. Those are the states that were stable in r²SCAN or might become so, and the hybrid hasn't tested any other charge. The valence-band top is the perfect cell's highest level, moved by r²SCAN's step from its k-point to the true top, and the gap of 4.0 eV is HSE06's by our DFT code. These values leave out spin–orbit coupling, which hardly changes the ground state's gap.", "The remaining notes are on the crystal's structure and ground state.", "The gap in r²SCAN is typically 20 to 30% too narrow, by our tests."], "caution": "Some of these results are doubtful; see the notes after them.", "values": {"host_band_gap_eV": 4.04, "stable_charges": [1, -1], "transition_levels": [{"charges": "+1/-1", "above_valence_band_eV": 2.97, "below_conduction_band_eV": 1.07}]}, "structure": {"cell": {"a": 11.259, "b": 16.712, "c": 5.688, "beta": 117}, "sites": [["Na", "8f", 0.0801, 0.0931, 0.0731], ["Sb", "8f", 0.1421, 0.2453, 0.682], ["Sb", "8f", 0.214, 0.4318, 0.2758], ["O", "4e", 0, 0.8044, 0.25], ["O", "8f", 0.1357, 0.1357, 0.4932], ["O", "8f", 0.2067, 0.3158, 0.0422], ["O", "8f", 0.1935, 0.0131, 0.8996]], "relaxed_in": "r²SCAN", "starting_structure": "a measured one from the Crystallography Open Database"}, "ground_state": {"method": "r²SCAN", "program": "our DFT code", "energy_above_hull_meV_per_atom": 0, "magnetic_order": "none"}, "notes_on_the_results": {"notes": ["Charges from +1 to −1 were calculated, in a supercell of 52 atoms whose images lie 10.2 Å apart. There, at one mean-value k-point, away from Γ, VASP relaxed 14 defect structures with PBEsol, and then, with r²SCAN, the best at each charge that the defect held. A relaxation stops, often at its first step in the second functional, once it is predicted to gain under 4 meV more in the first or 8 meV in the second, and that gain is counted. One that runs out of steps may have up to 50 meV left. The size correction (after Kumagai and Oba) uses a static permittivity of 9 to 22 by axis. Of three sites it is on the one that is lowest at a charge of +1, by 0.07 and 0.59 eV in PBEsol. Its other charges were started only there, and on another site its levels may differ. Of the four sites that O has, only three were calculated.", "As the Fermi level rises through the gap, the defect's charge goes from +1 to −1. (+1/−1) lies 2.97 eV above the valence-band top and 1.07 eV below the conduction-band bottom. It takes more than one electron at once (negative U), and there the charge 0 lies 0.17 eV higher.", "Counting from the valence-band top, the study from r²SCAN's energies, in the same gap, has (+1/−1) at 2.90 eV.", "At a charge of +1, it has 2 Sb at 2.07 to 2.42 Å, 2 Na at 2.25 to 2.41 Å and 1 O at 2.52 Å, where O had 2 Sb at 1.96 to 2.11 Å, 2 Na at 2.29 to 2.39 Å and 1 O at 2.56 Å. At a charge of −1, it has 1 Na at 2.23 Å, 2 Sb at 2.36 to 2.53 Å and 2 O at 2.65 to 2.70 Å, where O had 2 Sb at 1.96 to 2.11 Å and 2 Na at 2.29 to 2.39 Å (of which 1 Na is now 3.48 Å away and 1 Sb is now 3.79 Å away), and lies 2.0 Å off the site.", "At a charge of −1 it has moved so far that it is really an interstitial beside a vacancy. Only the nearest neighbours are listed, so longer bonds may be left out.", "HSE06 often makes so wide a gap too narrow, by a few tenths of an eV or, in the widest, by over 2 eV, so levels may lie further from one edge or both than is given, and one just inside the true gap may be missed."], "on_the_method": {"known_error": "Twenty donors' levels were 0.13 eV from measured ones on average, but the eight deeper than 0.1 eV were 0.3 off and the worst 1.2."}}, "run_times": {"this_property": ["Our DFT code, r²SCAN single point (26 atoms, 24 k-points): 17 s on 4 vCPUs (Intel Xeon).", "Our DFT code, HSE06 single point with band energies (26 atoms, 18 k-points, bands at 3 k-points): 2.5 min on 16 vCPUs (Intel Xeon).", "Our DFT code, r²SCAN single point with band energies (26 atoms, 45 k-points, bands at 4 k-points): 13 s on 16 vCPUs (Intel Xeon).", "Our DFT code, r²SCAN DFPT Γ-point phonons, permittivity and Born charges with their ground state (26 atoms, 24 k-points, further k-points of its own for the field's response): 2.4 min on 16 vCPUs (Intel Xeon).", "pydefect, finite-size charge corrections, 15 runs: 2 s each on 4 vCPUs, summing to 30 s.", "Its runs, timed or not, include those on the perfect crystal, and the semilocal search for the defect's structures."]}}